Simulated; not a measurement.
{"formula": "Co4B2S6O25", "space_group": "P-1", "property": "refractive index and optical absorption", "method": {"name": "r²SCAN+U by independent particles, moved to HSE06's gap, without excitons, local fields, phonons or spin–orbit coupling", "program": "dft", "known_error": "We have no test on magnets, and in our tests on 54 other crystals with direct gaps over 1.2 eV, it missed the refractive index measured below the gap by 3% on average."}, "notes": ["In a magnet one shift for all transitions is crude, and those within an ion's own shell, which colour many such crystals, are missing.", "The onsets share the error of HSE06's gap. In our tests on 44 magnetic insulators of 3d metals, HSE06 missed the measured gap, mostly an edge of absorption, by 0.7 eV on average, and was usually too wide.", "Coordinates of k are in the reciprocal axes of the conventional cell.", "The remaining notes are on the crystal's structure and ground state.", "The crystal's structure is within 0.1 Å of space group P-3.", "In our tests on oxides, the gap in r²SCAN with a U missed measured ones by 0.5 eV on average, and was about as often too wide as too narrow.", "r²SCAN+U can choose the wrong magnetic order, or give one to a crystal that really has none.", "With a U, an order of the d orbitals can distort a crystal far more than it really does."], "structure": {"cell": {"a": 7.583, "b": 7.963, "c": 8.014, "alpha": 60.22, "beta": 89.96, "gamma": 89.93}, "sites": [["Co", "2i", 0.0493, 0.6663, 0.6654], ["Co", "2i", 0.4459, 0.6665, 0.6652], ["B", "2i", 0.1779, 0.9993, 0.9997], ["S", "2i", 0.2514, 0.0421, 0.3087], ["S", "2i", 0.2514, 0.3081, 0.6486], ["S", "2i", 0.2511, 0.6458, 0.0411], ["O", "1a", 0, 0, 0], ["O", "2i", 0.0902, 0.5785, 0.1552], ["O", "2i", 0.0911, 0.1577, 0.2618], ["O", "2i", 0.0908, 0.2601, 0.5814], ["O", "2i", 0.2478, 0.5142, 0.6015], ["O", "2i", 0.248, 0.6001, 0.882], ["O", "2i", 0.2478, 0.8813, 0.5123], ["O", "2i", 0.2591, 0.1927, 0.8658], ["O", "2i", 0.2586, 0.8645, 0.9404], ["O", "2i", 0.2596, 0.9405, 0.1917], ["O", "2i", 0.4114, 0.155, 0.2712], ["O", "2i", 0.4123, 0.2693, 0.575], ["O", "2i", 0.4117, 0.5718, 0.1532]], "relaxed_in": "r²SCAN+U (U = 2.3 eV on Co)", "starting_structure": "a calculated one from the Open Quantum Materials Database"}, "values": {"refractive_index_at_long_wavelengths": 1.66, "electronic_permittivity": 2.76, "refractive_index_at_589_nm": 1.68, "refractive_index_at_589_nm_by_polarisation": {"at 20° from b": 1.66, "at 50° from c": 1.67, "along a": 1.7}, "birefringence_at_long_wavelengths": 0.032, "birefringence_at_589_nm": 0.033, "abbe_number": 67, "onset_of_direct_absorption_at_1_per_μm_eV": 5.14, "onset_above_band_gap_eV": 0.32, "onset_of_direct_absorption_at_10_per_μm_eV": 6.97, "direct_absorption_at_589_nm_per_μm": 0, "efficiency_of_an_ideal_solar_cell_0.5_μm_thick_by_direct_absorption_percent": 0.0}, "ground_state": {"method": "r²SCAN+U", "program": "dft", "energy_above_hull_meV_per_atom": 0, "magnetic_order": "ferrimagnetic"}, "notes_on_the_results": {"notes": ["Every transition is moved up by 1.20 eV, which makes the least direct gap 4.92 eV, as in HSE06. The band gap in HSE06 is 4.81 eV, and without a phonon or the flip of a spin nothing is absorbed between the two.", "The transition across r²SCAN+U's least direct gap, at the zone-boundary point k = (0.5, 0, 0), is weak: its Kane energy 2|p|²/m is 0.01 eV, as a mean over polarisations. That is summed over the 2 transitions within about 0.03 eV of the lowest. No transition at that point up to 3.0 eV higher has a mean Kane energy of 1 eV.", "Some polarisation reaches 1 per μm at 5.11 eV, and at 5.43 eV all of them do, a spread of 0.33 eV. The first polarisation lies at 45° from c and the last at 33° from b, 51° apart. In between, the strongest absorption falls back to 0.88 per μm, at 5.36 eV.", "Up to 12 eV, the mean ε₂, smoothed by 0.1 eV, has peaks of 0.77 at 7.2 eV, 0.54 at 8.2 eV and 3.7 at 11.5 eV.", "The remaining notes are on the crystal's structure and ground state.", "The crystal's relaxation began in space group P-3 with 37 atoms in the primitive cell, and didn't keep that symmetry.", "Its opposed Co moments are equal, as in an antiferromagnet, and it counts as ferrimagnetic only because no symmetry relates their sites."]}, "run_times": {"this_property": ["HSE06 single point with band energies (37 atoms, 3×3×3 k-mesh, bands at 9 k-points, spin-polarised): 3.9 min on 16 vCPUs (AMD EPYC).", "r²SCAN+U single point with independent-particle optics (37 atoms, 120 k-points, 60-point k-mesh for the optics, 247 bands, k·p interpolation between the k-points, spin-polarised): 2.8 min on 16 vCPUs (AMD EPYC).", "r²SCAN+U single point with independent-particle optics (37 atoms, 120 k-points, 1 k-point for the optics, 79 empty bands, spin-polarised): 4.2 min on 16 vCPUs (AMD EPYC).", "Together these used 2.9 vCPU-hours."]}}